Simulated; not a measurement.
{"formula": "Ti4SnSe8", "space_group": "R-3m", "property": "band gap", "method": {"name": "HSE06, without phonons or spin–orbit coupling", "program": "The DFT code, with its own PAW data", "known_error": "In our tests on 44 magnetic insulators of 3d metals, HSE06 missed the measured gap, mostly an edge of absorption, by 0.7 eV on average, and was usually too wide."}, "notes": ["HSE06 can hold up moments and open a false gap in a compound that is really a metal, as many with one d electron or a mixed valence are.", "HSE06 with spin–orbit coupling isn't set up here for magnets.", "Spin–orbit coupling, which is left out, may change this gap.", "The remaining notes are on the crystal's structure and ground state.", "Without a U, r²SCAN can turn an insulating sulfide or selenide with moments into a metal, as r²SCAN did GaV₄S₈ in our tests, though most such metals had no gap in HSE06 either.", "r²SCAN can give a metal moments that are too large, or that the real one lacks, and can choose the wrong order."], "caution": "The crystal's structure or ground state is in some doubt; see the notes after the results.", "structure": {"cell": {"a": 7.232, "c": 21.107}, "sites": [["Ti", "3a", 0, 0, 0], ["Ti", "9e", 0.5, 0, 0], ["Sn", "3b", 0, 0, 0.5], ["Se", "6c", 0, 0, 0.2625], ["Se", "18h", 0.1655, 0.8345, 0.0724]], "relaxed_in": "r²SCAN", "starting_structure": "a calculated one from the Alexandria database"}, "values": {"band_gap_eV": 0.21, "gap_type": null, "least_direct_gap_eV": null, "band_gap_with_spin_orbit_eV": null, "sizes_of_the_largest_moments_within_atomic_spheres_μB": {"Ti": 0.86}}, "ground_state": {"method": "r²SCAN", "program": "dft", "energy_above_hull_meV_per_atom": 29, "band_gap_eV": 0.0, "band_gap_with_spin_orbit_eV": 0.0, "magnetic_order": "ferromagnetic", "kind_of_order_is_decided_in_this_method": false}, "notes_on_the_results": {"notes": ["By itself the majority spin has a gap of 0.21 eV, and the minority spin one of 0.45.", "The band edges were sought over the whole zone, but the least direct gap wasn't.", "HSE06's state is the lowest that the DFT code found in a search among other orbitals, spin states and valences, in the ground state's cell and magnetic order.", "It lies 5.7 meV per atom below the state that HSE06 reaches without a search, which has no gap.", "Atoms of Ti whose moments are alike in size in r²SCAN, at about 0.39 μB, have from 0.11 to 0.76 μB in it.", "Its electrons have less symmetry than the structure, which wasn't relaxed in that state.", "A distortion would probably widen the gap.", "The search can miss a lower state, and doesn't try orders of the charges or orbitals that need a larger cell.", "The gap is from a k-mesh of 64 points, and is 3% narrower on one of 216.", "The remaining notes are on the crystal's structure and ground state.", "The magnetic order is undecided, since the lowest states are too close to rank with confidence."]}, "run_times": {"this_property": ["HSE06 single point (13 atoms, 4×4×4 k-mesh, spin-polarised): 40 s on 16 vCPUs (Intel Xeon).", "HSE06 search for a lower state of the electrons (13 atoms, 4×4×4 k-mesh, spin-polarised): 11 min on 16 vCPUs (Intel Xeon).", "HSE06 single point with a search for the band edges (13 atoms, 4×4×4 k-mesh, spin-polarised): 39 s on 16 vCPUs (Intel Xeon).", "HSE06 single point with a search for the band edges, on a denser k-mesh (13 atoms, 6×6×6 k-mesh, spin-polarised): 92 s on 16 vCPUs (Intel Xeon).", "Together these used 3.7 vCPU-hours."]}}